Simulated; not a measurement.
{"formula": "C9H16N2O6", "space_group": "Cc", "property": "effective masses", "method": {"name": "r²SCAN+rVV10 without spin–orbit coupling or phonons, as the bare bands' conductivity masses, averaged over each edge's carriers at 300 K", "program": "The DFT code and BoltzTraP2 26.3.1"}, "notes": ["A carrier's mass is the harmonic mean over directions.", "The distance to the next band is the least at one k-point, among the states within 0.1 eV of the edge.", "Values are capped at 50 mₑ. A heavier mass is only rough, and the interpolation's noise can make it far too light.", "Coordinates of k are in the reciprocal axes of the conventional cell.", "The remaining notes are on the crystal's structure and ground state.", "The gap in r²SCAN+rVV10 is typically 20 to 30% too narrow, by our tests."], "caution": "Some of these results are doubtful; see the notes after them.", "structure": {"cell": {"a": 5.044, "b": 17.925, "c": 11.905, "beta": 93.26}, "sites": [["C", "4a", 0, 0.0713, 0], ["C", "4a", 0.0157, 0.2981, 0.253], ["C", "4a", 0.0085, 0.4028, 0.1197], ["C", "4a", 0.1434, 0.2609, 0.3593], ["C", "4a", 0.1776, 0.365, 0.2132], ["C", "4a", 0.2144, 0.3179, 0.4508], ["C", "4a", 0.2559, 0.4188, 0.309], ["C", "4a", 0.3971, 0.3772, 0.4074], ["C", "4a", 0.4532, 0.2974, 0.8984], ["H", "4a", 0.0752, 0.1498, 0.8775], ["H", "4a", 0.0336, 0.3449, 0.4769], ["H", "4a", 0.1342, 0.3739, 0.6611], ["H", "4a", 0.0762, 0.4439, 0.3399], ["H", "4a", 0.1619, 0.3161, 0.996], ["H", "4a", 0.2423, 0.0997, 0.3186], ["H", "4a", 0.2436, -0.008, 0.0366], ["H", "4a", 0.3229, 0.2322, 0.3352], ["H", "4a", 0.3062, 0.2899, 0.5245], ["H", "4a", 0.3573, 0.3435, 0.1767], ["H", "4a", 0.3163, 0.1825, 0.7702], ["H", "4a", 0.3121, 0.1418, 0.1446], ["H", "4a", 0.4052, 0.0336, 0.2453], ["H", "4a", 0.3804, 0.4633, 0.278], ["H", "4a", 0.4917, 0.2432, 0.6856], ["H", "4a", 0.5709, 0.0883, 0.3432], ["O", "4a", -0.0123, 0.3729, 0.0235], ["O", "4a", 0.1659, 0.0204, 0.9666], ["O", "4a", 0.2894, 0.2727, 0.9711], ["O", "4a", 0.3821, 0.0389, 0.6422], ["O", "4a", 0.4463, 0.3617, 0.8618], ["O", "4a", 0.4445, 0.4217, 0.5986], ["N", "4a", 0.419, 0.0861, 0.2821], ["N", "4a", 0.4709, 0.1436, 0.2011]], "relaxed_in": "r²SCAN+rVV10", "starting_structure": "a measured one from the Crystallography Open Database"}, "values": {"electron_mass_mₑ": 5.1, "electron_masses_by_direction_mₑ": {"at 4° from [101]": 2.8, "at 24° from a": 4.6, "along b": "over 50"}, "electron_density_of_states_mass_mₑ": 4.8, "effective_density_of_conduction_states_at_300_K_per_cm3": 2.7e+20, "conduction_bottom_at": "zone-boundary point k = (0, 1, 0)", "distance_to_the_next_conduction_band_eV": 0.0, "hole_mass_mₑ": 8.0, "hole_masses_by_direction_mₑ": {"at 17° from the normal to the ab plane": 4.6, "along b": 11, "at 17° from a": 14}, "hole_density_of_states_mass_mₑ": 10, "effective_density_of_valence_states_at_300_K_per_cm3": 8.5e+20, "valence_top_at": "near k = (0.52, 0, 0.17)", "distance_to_the_next_valence_band_eV": 0.0}, "ground_state": {"method": "r²SCAN+rVV10", "program": "dft", "energy_above_hull_meV_per_atom": 141, "magnetic_order": "none"}, "notes_on_the_results": {"notes": ["Electrons, whose edge lies at the zone-boundary point k = (0, 1, 0): 2.79 mₑ at 4° from [101], 4.62 at 24° from a and 65 along b, with a harmonic mean of 5.08. Their density-of-states mass, with all bands and valleys, is 4.85 mₑ. At the edge's own wavevector, the next band lies 0.16 eV higher. Among the states within 0.1 eV of the edge, that vertical distance falls to zero.", "The remaining notes are on the crystal's structure and ground state.", "Its volume ends 6% smaller and its cell's a ends 7% shorter than in the measured structure from which it began. The calculation leaves out thermal and zero-point expansion."], "on_the_method": {"known_error": "We have no test on bands as narrow as its electrons' and holes', whose masses depend strongly on the functional, and whose real carriers often hop as small polarons."}}, "run_times": {"this_property": ["r²SCAN+rVV10 single point with band energies, 6 runs (66 atoms, 20 k-points): from 8 s (bands at 1 k-point) to 2.6 min (bands at 320 k-points) on 16 vCPUs, summing to 8.6 min.", "BoltzTraP2, band interpolation and Boltzmann transport (66 atoms, 10 bands, 427 irreducible k-points): 6 s on 4 vCPUs (AMD EPYC).", "Together these used 2.3 vCPU-hours."]}}